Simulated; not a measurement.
{"formula": "Ca2TiPd3Sb4", "space_group": "P-4m2", "property": "electric field gradients and quadrupole couplings", "method": {"name": "r²SCAN", "program": "our DFT code", "known_error": "In our tests on 74 crystals, none a known magnet or with a U, 83 quadrupole couplings lay typically 10% from the measured ones, but small ones can be far off, and in four salts with nearly degenerate d orbitals Fe's Mössbauer splittings were mostly 1.6 to 3 times too large."}, "notes": ["The gradients are for atoms at rest. Vzz is the tensor's principal value of largest size. A coupling is the size of eQVzz/h, for the isotope's tabulated quadrupole moment Q (Stone, IAEA, INDC(NDS)-0833, 2021). A site's number counts its element's sites in the structure's order.", "Spin–orbit coupling is left out, which can move the gradients at and beside Sb. In our tests it moved some heavy elements' by next to nothing, and Bi's in Bi₂Se₃ by over half.", "The gradients are those of the magnetic state, whose order, uneven filling of the orbitals or slight distortion can give a site a gradient or an asymmetry that the structure's symmetry forbids. Where it makes a site's atoms differ, the largest is given. An NQR line leaves out the hyperfine field of that order, which would split it.", "The remaining notes are on the crystal's structure and ground state.", "r²SCAN can give a metal moments that are too large, or that the real one lacks, and can choose the wrong order."], "caution": "Some of these results are doubtful; see the notes after them.", "structure": {"cell": {"a": 4.444, "c": 11.601}, "sites": [["Ca", "2g", 0, 0.5, 0.2549], ["Ti", "1a", 0, 0, 0], ["Pd", "1b", 0.5, 0.5, 0], ["Pd", "2g", 0, 0.5, 0.6369], ["Sb", "1c", 0.5, 0.5, 0.5], ["Sb", "1d", 0, 0, 0.5], ["Sb", "2g", 0, 0.5, 0.863]], "relaxed_in": "r²SCAN", "starting_structure": "a calculated one from the Alexandria database"}, "values": {"sites": {"Ca": {"Vzz_1e21_V_per_m2": 0.64, "asymmetry": 0.64, "isotope": "43Ca", "quadrupole_coupling_size_MHz": 0.633, "highest_NQR_line_MHz": 0.13}, "Ti": {"Vzz_1e21_V_per_m2": null}, "Pd1": {"Vzz_1e21_V_per_m2": 2.62, "asymmetry": 0.0, "isotope": "105Pd", "quadrupole_coupling_size_MHz": 41.8, "highest_NQR_line_MHz": 12.5}, "Pd2": {"Vzz_1e21_V_per_m2": -4.88, "asymmetry": 0.09, "isotope": "105Pd", "quadrupole_coupling_size_MHz": 77.9, "highest_NQR_line_MHz": 23.3}, "Sb1": {"Vzz_1e21_V_per_m2": -19.2, "asymmetry": 0.0, "Vzz_axis": "along c", "isotope": "121Sb", "quadrupole_coupling_size_MHz": 253, "highest_NQR_line_MHz": 75.8}, "Sb2": {"Vzz_1e21_V_per_m2": -21.7, "asymmetry": 0.0, "Vzz_axis": "along c", "isotope": "121Sb", "quadrupole_coupling_size_MHz": 285, "highest_NQR_line_MHz": 85.4}, "Sb3": {"Vzz_1e21_V_per_m2": 13.8, "asymmetry": 0.62, "Vzz_axis": "at right angles to c", "isotope": "121Sb", "quadrupole_coupling_size_MHz": 181, "highest_NQR_line_MHz": 51.1}}}, "ground_state": {"method": "r²SCAN", "program": "our DFT code", "energy_above_hull_meV_per_atom": 69, "magnetic_order": "antiferromagnetic", "kind_of_order_is_decided_in_this_method": false}, "repeats": [{"of": "a calculation of field gradients", "report": ["Where the record gives no value, any figure that this repeat has for it isn't a value either.", "Electric field gradients at Sb, by VASP in r²SCAN, for the crystal at rest. Vzz is the tensor's principal value of largest size, in 10²¹ V/m², and η its asymmetry. C_Q is the size of eQVzz/h, for ¹²¹Sb, which has spin 5/2 and Q = −543 mb. Every atom is held where it was in our DFT code's calculation of the field gradients.", "Sb1: Vzz = −18.1 along c and η = 0, so ¹²¹Sb has C_Q = 238 MHz and its highest NQR line at 71.3 MHz.", "Sb2: Vzz = −20.8 along c and η = 0, so ¹²¹Sb has C_Q = 273 MHz and its highest NQR line at 81.9 MHz.", "Sb3: Vzz = +13.8 at right angles to c and η = 0.58, so ¹²¹Sb has C_Q = 182 MHz and its highest NQR line at 51.5 MHz.", "Of these sites Sb2 counts, since its gradient is the largest.", "Vzz at other sites: Ca +0.58, Ti +0.11, Pd1 +3.10, Pd2 −4.35. Vzz at Ti is unsure, since it changes much with the k-points.", "Spin–orbit coupling is left out, which can move the gradients at and beside Sb.", "By VASP in r²SCAN the crystal is a metal, with moments of up to 0.00 μB, so these values are of another state than our DFT code's in r²SCAN.", "In our tests in r²SCAN, gradients of over 10²¹ V/m² differed between the two codes by 2.5% in the median, and by 14% or more at one site in ten.", "The number of sites follows from the structure, which the repeat holds, so it isn't checked."]}], "notes_on_the_results": {"notes": ["In 10²¹ V/m², Vzz comes out as −0.24 (asymmetry 0.00) at Ti. That isn't given as a value, since it changes much with the k-points.", "By Löwdin's projections, Sb1's p orbital along the axis of Vzz holds 1.35 electrons, and the two across it 1.05 each on average; Sb2's p orbital along the axis of Vzz holds 1.36 electrons, and the two across it 1.04 each on average; Sb3's p orbital along the axis of Vzz holds 1.27 electrons, and the two across it 1.34 each on average. These counts move charge from anions to cations, so they compare only between sites with like neighbours, and to about 0.03 electron. In our tests such counts followed large changes of a gradient, but not always those of about 10%.", "The gradient at Pd1 and Pd2 is what is left of large parts that cancel. In our repeats of gradients over 0.3 × 10²¹ V/m² that passed our other checks, our DFT code's and VASP's sizes differed by over a quarter at 3 of 36 sites of Pd and 12 of 55 of Pt.", "At Ca, Pd1 and Pd2, a coarser mesh of k-points may change the gradient by up to a quarter, or by 0.04 × 10²¹ V/m² where it is small.", "The remaining notes are on the crystal's structure and ground state.", "The magnetic order is undecided, since the lowest states are too close to rank with confidence."]}, "run_times": {"this_property": ["Our DFT code, r²SCAN single point with electric field gradients, 2 runs (20 atoms, spin-polarised): 80 s (256 k-points) and 2.2 min (392 k-points) on 16 vCPUs (AMD EPYC).", "Our DFT code, r²SCAN single point (20 atoms, 256 k-points, spin-polarised): 1.7 min on 16 vCPUs (AMD EPYC).", "Together these used 84 vCPU-minutes."]}}